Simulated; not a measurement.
{"conductor": "W (bcc)", "boundary": "Σ9 (114)[1-10] symmetric tilt boundary", "disorientation_deg": 38.9, "guest": "Si", "series": ["The resistance that guests add to the Σ9 (114)[1-10] symmetric tilt boundary of W (bcc)", "The resistance that Si adds to conductors' grain boundaries"], "method": "Landauer transmission at zero bias between two semi-infinite perfect crystals, from plane-wave PAW DFT in our DFT code, in r²SCAN, PBEsol, LAK (the meta-GGA of Lebeda, Aschebrock and Kümmel) and PBEsol+SOC (with spin–orbit coupling), all on one structure. The junction's potential comes from a slab of 65 atoms, with about 15 Å or more of each crystal, k-points that span 38 Å or more, a Gaussian smearing of 0.1 eV and no search for lower electronic states. Each crystal's potential comes from a bulk run of its own. The plane waves fade out smoothly around 330 eV in r²SCAN, 330 eV in PBEsol, 570 eV in LAK and 330 eV in PBEsol+SOC. The conductance per area, G, is averaged over the electrons' energies at 300 K, with the atoms at rest, and is summed over 1,395 inequivalent k-points in r²SCAN, which the program refined. With G₁ and G₂ the perfect crystals' ballistic conductances, the specific resistance is 1/G − (1/G₁ + 1/G₂)/2, a formula that takes the arriving electrons' directions to be randomised. 1 fΩ m² is 10⁻¹⁵ Ω m². Those sizes and methods are of the cell with 4.69 guests per nm². The clean boundary has the same cutoffs, in its own repeat.", "structure_found_by": "The clean boundary is flat, ordered and at 0 K. 4,197 trials on interatomic potentials, ranked by the learned potential PET-MAD, proposed its forms. r²SCAN relaxed the best in a periodic bicrystal, whose boundaries are about 13 Å apart, and this is the lowest that ended soundly, or the simplest that ties with it. It was then set between two perfect crystals at r²SCAN's lattice, which were held at the offset of that bicrystal's grains, and r²SCAN relaxed the 19 Å between them again, in a slab with about 7 Å or more of each. At 1.17 guests per nm², a learned potential proposed the guest's sites, r²SCAN relaxed 7 of them, and the lowest sound one was taken. Each denser cell starts from that site in a smaller repeat, with no new search, so it needn't be the lowest form at its coverage, and whether it would form wasn't calculated. Every cell was relaxed as a bicrystal with guests at one of its two boundaries, whose grains could part and slide, and then between perfect crystals as the clean one was. The guests are an ordered array, and not a random one. The dilute guest had no moment over 0.1 μB, so no cell has spin.", "tests": "On 15 ordered grain boundaries in 11 conductors, 25 Å of each crystal in the slab changed the resistance by at most 0.5%. Relaxing a region about 10 Å thicker around each of those boundaries changed its resistance by at most 2%. As a second code, SIESTA with TBtrans repeated 200 of our smaller ordered boundaries in PBEsol, on the same structures and by the same formula. Of those, 95 had a guest, and 183 were drawn at random. It gave no result on 2 more. Our DFT code's whole resistance differed from SIESTA's by a median 1.3%, and by at most 20%. In seven null tests, in which the guest was the host's own atom in a shaken supercell, the resistance came within 1.5% of the clean boundary's, and our margin for a real change is twice that. Without the refined run, what the guests add in the main method moved by a median 0.2% of the clean boundary's resistance, and by at most 3%, in 51 cells of 19 cases. A null test at copper's coherent twin was then 3.6% off, so without that run the margin is 7% at a boundary that reflects under a tenth.", "lab_check": "We found no usable measurement of what a known amount of an impurity adds to a boundary's resistance. On elemental metals' clean boundaries this method missed its lab check, as in earlier studies, since real polycrystals resisted up to several times as much.", "the_dilute_site": {"about": "In r²SCAN, PBEsol and RPBE, on r²SCAN's structures, scaled to each method's lattice, at a fixed length and at 0 K. A negative energy favours the boundary over the guest's lowest site in the bulk. In 20 tests, twice the area moved such an energy by about 0.04 eV on average (3 to 6% of the mean size), and by 0.2 eV at most. The lab check above isn't of these energies.", "sort": "in place of W", "distance_from_the_boundary's_plane_A": 0.06, "segregation_energy_eV": {"r²SCAN": -1.72, "PBEsol": -1.56, "RPBE": -1.53}}, "by_coverage": [{"guests_per_nm2": 1.17, "guests'_spacing_along_their_rows_and_between_those_A": [9.0, 9.5], "doubts": ["Some of these results are doubtful; see the notes after them."], "results": {"r²SCAN": {"specific_resistance_fOhm_m2": 1.34, "conductance_per_fOhm_m2": 0.4018, "perfect_crystal's_ballistic_conductance_per_fOhm_m2": 0.87, "percent_of_channels_reflected": 53.8, "program's_estimate_of_the_k_sum's_error_in_the_conductance_percent": 0.9}, "PBEsol": {"specific_resistance_fOhm_m2": 1.24, "conductance_per_fOhm_m2": 0.4367, "perfect_crystal's_ballistic_conductance_per_fOhm_m2": 0.953, "percent_of_channels_reflected": 54.2, "program's_estimate_of_the_k_sum's_error_in_the_conductance_percent": 0.8}, "LAK": {"specific_resistance_fOhm_m2": 1.58, "conductance_per_fOhm_m2": 0.3468, "perfect_crystal's_ballistic_conductance_per_fOhm_m2": 0.766, "percent_of_channels_reflected": 54.7, "program's_estimate_of_the_k_sum's_error_in_the_conductance_percent": 0.9}, "PBEsol+SOC": {"specific_resistance_fOhm_m2": 1.55, "conductance_per_fOhm_m2": 0.3588, "perfect_crystal's_ballistic_conductance_per_fOhm_m2": 0.808, "percent_of_channels_reflected": 55.6, "program's_estimate_of_the_k_sum's_error_in_the_conductance_percent": 0.9}}, "clean_boundary's_specific_resistance_fOhm_m2": {"r²SCAN": 1.32, "PBEsol": 1.22, "LAK": 1.54, "PBEsol+SOC": 1.6}, "added_resistance_fOhm_m2": {"r²SCAN": 0.01, "PBEsol": 0.02, "LAK": 0.03, "PBEsol+SOC": -0.05}, "added_as_percent_of_the_clean": {"r²SCAN": 1, "PBEsol": 1, "LAK": 2, "PBEsol+SOC": -3}, "agreement": "The change is within our margin of 3% in some of the methods.", "in_r²SCAN": {"guest's_neighbours_within_1.25_times_its_shortest_bonds_A": {"W": [2.55, 2.58, 2.63, 2.64, 2.64, 2.65, 2.65, 2.91, 2.92, 3.0, 3.0]}, "widening_over_the_clean_boundary_A": -0.07, "grains'_slide_from_the_start_A": 0.03, "largest_change_in_a_distance_under_3.5_A_from_the_start_A": 0.06, "guest's_Bader_charge_e": -0.64}, "notes_on_the_results": {"doubts": ["In r²SCAN and PBEsol and LAK and PBEsol+SOC this cell or the clean one lacks the second, refined self-consistent run, so their difference is less sure.", "In the transmission's longer slab r²SCAN leaves a force of 0.12 eV/Å on a relaxed atom."]}}, {"guests_per_nm2": 2.35, "guests'_spacing_along_their_rows_and_between_those_A": [5.3, 8.1], "doubts": ["Some of these results are doubtful; see the notes after them."], "results": {"r²SCAN": {"specific_resistance_fOhm_m2": 1.42, "conductance_per_fOhm_m2": 0.3892, "perfect_crystal's_ballistic_conductance_per_fOhm_m2": 0.87, "percent_of_channels_reflected": 55.3, "program's_estimate_of_the_k_sum's_error_in_the_conductance_percent": 0.7}, "PBEsol": {"specific_resistance_fOhm_m2": 1.33, "conductance_per_fOhm_m2": 0.4202, "perfect_crystal's_ballistic_conductance_per_fOhm_m2": 0.952, "percent_of_channels_reflected": 55.9, "program's_estimate_of_the_k_sum's_error_in_the_conductance_percent": 0.7}, "LAK": {"specific_resistance_fOhm_m2": 1.62, "conductance_per_fOhm_m2": 0.3414, "perfect_crystal's_ballistic_conductance_per_fOhm_m2": 0.765, "percent_of_channels_reflected": 55.4, "program's_estimate_of_the_k_sum's_error_in_the_conductance_percent": 0.7}, "PBEsol+SOC": {"specific_resistance_fOhm_m2": 1.68, "conductance_per_fOhm_m2": 0.3421, "perfect_crystal's_ballistic_conductance_per_fOhm_m2": 0.807, "percent_of_channels_reflected": 57.6, "program's_estimate_of_the_k_sum's_error_in_the_conductance_percent": 0.8}}, "clean_boundary's_specific_resistance_fOhm_m2": {"r²SCAN": 1.32, "PBEsol": 1.22, "LAK": 1.54, "PBEsol+SOC": 1.6}, "added_resistance_fOhm_m2": {"r²SCAN": 0.1, "PBEsol": 0.1, "LAK": 0.08, "PBEsol+SOC": 0.09}, "added_as_percent_of_the_clean": {"r²SCAN": 7, "PBEsol": 9, "LAK": 5, "PBEsol+SOC": 5}, "agreement": "All 4 methods with a value have it raise the resistance, by 5% to 9%.", "in_r²SCAN": {"guest's_neighbours_within_1.25_times_its_shortest_bonds_A": {"W": [2.54, 2.56, 2.63, 2.63, 2.63, 2.63, 2.64, 2.87, 2.87, 3.03, 3.03]}, "widening_over_the_clean_boundary_A": -0.16, "grains'_slide_from_the_start_A": 0.06, "largest_change_in_a_distance_under_3.5_A_from_the_start_A": 0.15, "guest's_Bader_charge_e": -0.62}, "notes_on_the_results": {"doubts": ["In r²SCAN and PBEsol and LAK and PBEsol+SOC this cell or the clean one lacks the second, refined self-consistent run, so their difference is less sure.", "In the transmission's longer slab r²SCAN leaves a force of 0.11 eV/Å on a relaxed atom.", "An atom moved by 0.4 Å in the last relaxation, so this form differs from the bicrystal's."]}}, {"guests_per_nm2": 4.69, "guests'_spacing_along_their_rows_and_between_those_A": [4.5, 4.8], "doubts": ["Some of these results are doubtful; see the notes after them."], "results": {"r²SCAN": {"specific_resistance_fOhm_m2": 2.27, "conductance_per_fOhm_m2": 0.2923, "perfect_crystal's_ballistic_conductance_per_fOhm_m2": 0.87, "percent_of_channels_reflected": 66.4, "program's_estimate_of_the_k_sum's_error_in_the_conductance_percent": 0.7}, "PBEsol": {"specific_resistance_fOhm_m2": 2.07, "conductance_per_fOhm_m2": 0.3205, "perfect_crystal's_ballistic_conductance_per_fOhm_m2": 0.953, "percent_of_channels_reflected": 66.4, "program's_estimate_of_the_k_sum's_error_in_the_conductance_percent": 0.8}, "LAK": {"specific_resistance_fOhm_m2": 2.53, "conductance_per_fOhm_m2": 0.2608, "perfect_crystal's_ballistic_conductance_per_fOhm_m2": 0.764, "percent_of_channels_reflected": 65.9, "program's_estimate_of_the_k_sum's_error_in_the_conductance_percent": 0.7}, "PBEsol+SOC": {"specific_resistance_fOhm_m2": 2.4, "conductance_per_fOhm_m2": 0.2745, "perfect_crystal's_ballistic_conductance_per_fOhm_m2": 0.807, "percent_of_channels_reflected": 66.0, "program's_estimate_of_the_k_sum's_error_in_the_conductance_percent": 0.8}}, "clean_boundary's_specific_resistance_fOhm_m2": {"r²SCAN": 1.32, "PBEsol": 1.22, "LAK": 1.54, "PBEsol+SOC": 1.6}, "added_resistance_fOhm_m2": {"r²SCAN": 0.95, "PBEsol": 0.85, "LAK": 0.98, "PBEsol+SOC": 0.81}, "added_as_percent_of_the_clean": {"r²SCAN": 72, "PBEsol": 69, "LAK": 64, "PBEsol+SOC": 51}, "agreement": "All 4 methods with a value have it raise the resistance, by 51% to 72%.", "in_r²SCAN": {"guest's_neighbours_within_1.25_times_its_shortest_bonds_A": {"W": [2.53, 2.53, 2.62, 2.62, 2.62, 2.62, 2.64, 2.79, 2.8, 3.08, 3.08]}, "widening_over_the_clean_boundary_A": -0.33, "grains'_slide_from_the_start_A": 0.08, "largest_change_in_a_distance_under_3.5_A_from_the_start_A": 0.26, "guest's_Bader_charge_e": -0.55}, "notes_on_the_results": {"doubts": ["In r²SCAN and PBEsol and LAK and PBEsol+SOC this cell or the clean one lacks the second, refined self-consistent run, so their difference is less sure.", "In the transmission's longer slab r²SCAN leaves a force of 0.10 eV/Å on a relaxed atom."]}}], "the_boundary": {"about": "In r²SCAN, for the clean boundary in the periodic bicrystal. A bond joins atoms within 3.83 Å. An atom is disturbed if its neighbours lie, as a root mean square, over a tenth of the shortest bond from their places in either grain.", "lattice_constants_A": [3.169, 3.169, 3.169], "energy_J_m2": 2.654, "excess_volume_A3_per_A2": 0.35, "repeat's_area_A2": 21.3, "the_boundary's_plane_is": "no mirror or glide plane", "disturbed_atoms_per_nm2": 28.2, "net_bonds_missing_per_nm2": 14.1, "shortest_distances_A": {"bicrystal": {"W–W": 2.59}, "bulk": {"W–W": 2.74}}}, "structure_at_4.69_guests_per_nm2": {"guest's_place_among_the_atoms_between_counted_from_0": 13, "repeat_in_the_plane_A": [[4.4816, 0.0, 0.0], [-2.2408, 4.7535, 0.0]], "lower_crystal": {"fills_the_heights_below_A": 3.235, "vectors_A": [[-4.4816, 0.0, 0.0], [-2.2408, -4.7535, 0.0], [2.2408, 2.1127, 0.7469]], "atoms_A": [["W", 1.12, 2.414, 6.596]]}, "atoms_between_A": [["W", 1.12, 3.469, 3.605], ["W", 1.12, 0.826, 4.353], ["W", -1.121, 2.938, 5.103], ["W", 3.361, 0.301, 5.842], ["W", 1.12, 2.413, 6.601], ["W", -1.121, 4.528, 7.347], ["W", 3.361, 1.891, 8.095], ["W", 1.12, 4.016, 8.811], ["W", 1.12, 1.333, 9.582], ["W", -1.121, 3.476, 10.324], ["W", 3.361, 0.808, 11.096], ["W", 1.12, 2.95, 11.668], ["W", 1.119, 0.411, 12.953], ["Si", -1.121, 2.527, 12.951], ["W", 1.119, 2.956, 14.235], ["W", 3.36, 0.812, 14.81], ["W", -1.122, 3.48, 15.58], ["W", 1.119, 1.338, 16.32], ["W", 1.119, 4.021, 17.094], ["W", 3.36, 1.896, 17.809], ["W", -1.122, 4.533, 18.557], ["W", 1.119, 2.416, 19.3], ["W", 3.36, 0.303, 20.064], ["W", -1.122, 2.941, 20.8], ["W", 1.119, 0.829, 21.552]], "upper_crystal": {"fills_the_heights_above_A": 21.92, "vectors_A": [[4.4816, 0.0, 0.0], [2.2408, 4.7535, 0.0], [-2.2408, -2.1127, 0.7469]], "atoms_A": [["W", 1.119, 2.415, 19.305]]}}, "run_times": ["r²SCAN relaxation between two leads, in our DFT code, 2 runs (43 atoms): 42 to 203 s each on 16 vCPUs (AMD EPYC, Intel Xeon).", "r²SCAN relaxation of a bicrystal and its third vector, in our DFT code, 2 runs (136 atoms): 104 to 126 s each on 32 vCPUs (AMD EPYC, Intel Xeon).", "r²SCAN relaxation between two leads, in our DFT code, 2 runs (86 to 172 atoms): 257 to 597 s each on 32 vCPUs (AMD EPYC, Intel Xeon).", "r²SCAN transmission in our DFT code, 2 runs (130 to 260 atoms): 7,473 to 7,873 s each on 32 vCPUs (AMD EPYC, Intel Xeon).", "PBEsol transmission in our DFT code, 2 runs (130 to 260 atoms): 2,215 to 8,251 s each on 32 vCPUs (AMD EPYC, Intel Xeon).", "LAK transmission in our DFT code, in which at least one calculation stopped for want of memory (260 atoms): 1,572 s on 32 vCPUs (Intel Xeon).", "LAK transmission in our DFT code (260 atoms): 644 s on one H100.", "PBEsol+SOC transmission in our DFT code, 2 runs (130 to 260 atoms): 873 to 3,805 s each on one H100.", "r²SCAN transmission in our DFT code, 2 runs (65 atoms): 1,376 to 3,532 s each on 16 vCPUs (AMD EPYC 9755, Intel Xeon).", "PBEsol transmission in our DFT code, 2 runs (65 atoms): 1,650 to 3,390 s each on 16 vCPUs (Intel Xeon, Intel Xeon Platinum 8375C).", "LAK transmission in our DFT code, 2 runs (65 atoms): 1,486 to 1,967 s each on 16 vCPUs (AMD EPYC, Intel Xeon).", "PBEsol+SOC transmission in our DFT code, 2 runs (65 atoms): 4,596 to 7,722 s each on 32 vCPUs (Intel Xeon).", "r²SCAN relaxation of a bicrystal and its third vector, in our DFT code, 4 runs (34 to 68 atoms): 67 to 314 s each on 16 vCPUs (AMD EPYC, Intel Xeon, Intel Xeon 6975P-C).", "LAK transmission in our DFT code (130 atoms): 5,337 s on 32 vCPUs (Intel Xeon)."]}